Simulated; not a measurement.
{"formula": "Li5TlO4", "space_group": "P4_2/nmc", "property": "point defect", "of": {"defect": "Dy on Tl's site"}, "method": {"name": "r²SCAN supercell at one k-point, searched from several starting structures in PBEsol, corrected for its size, and set against HSE06's band edges, with the 4f electrons of Dy held in the core, as many as Dy³⁺ has", "program": "VASP 6.6.1, with our DFT code for the band edges and the permittivity, and pydefect 0.10.1 for the correction", "known_error": "This sort of defect wasn't checked systematically, but donors' levels deeper than 0.1 eV were 0.4 eV from measured ones on average, and anion vacancies' 0.6 eV; any level at which the 4f shell of Dy gains or loses an electron is missing, and so is any charge that needs one, and localised holes were up to 0.8 eV too deep; formation energies were 0.5 eV off for Schottky and Frenkel pairs, nearly all in halides, and a like calculation of neutral oxygen vacancies was 0.8 eV off."}, "notes": ["Charges from +2 to −2 were calculated, in a supercell of 160 atoms whose images lie 9.4 Å apart. There, at one mean-value k-point, away from Γ, VASP relaxed 16 defect structures with PBEsol, and then, with r²SCAN, the best at each charge that the defect held. A relaxation stops, often at its first step in the second functional, once it is predicted to gain under 4 meV more in the first or 8 meV in the second, and that gain is counted. One that runs out of steps may have up to 50 meV left. The size correction (after Kumagai and Oba) uses a static permittivity of 9.1 to 12.4 by axis.", "The 4f electrons of Dy are held in the core, so any band edge, level or trapping that they would bring is left out.", "An electron that might trap itself beside it wasn't sought. Only the nearest neighbours are listed, so longer bonds may be left out. In such a compound of Tl, HSE06's gap may be too wide as well as too narrow, and the levels' depths err with it. The edges' error also passes into the formation energies of charged states, and of those with a shallow or localised carrier.", "The remaining notes are on the crystal's structure and ground state.", "The gap in r²SCAN is typically 20 to 30% too narrow, by our tests."], "values": {"host_band_gap_eV": 3.3, "stable_charges": [1, 0], "transition_levels": [{"charges": "+1/0", "above_valence_band_eV": 0.88, "below_conduction_band_eV": 2.42, "kind": "hole localised at the defect"}], "formation_energy_with_fermi_level_at_valence_band_top_eV": {"+2": 0.43, "+1": -0.36, "0": 0.52}, "formation_energy_with_fermi_level_in_mid_gap_eV": 0.52, "growth_for_these_energies": {"favours_the_defect": "most", "chemical_potentials_from_elements_at_0_K_eV": {"Dy": -7.79, "Tl": -0.32}, "in_equilibrium_with": ["solid Li₂O from the Materials Project", "solid LiDyO₂ from the Materials Project"]}, "unpaired_electrons_outside_4f_shells": {"+1": 1, "0": 0}, "capture_of_a_carrier": {"charge_before": 1, "captures": "electron", "zero_phonon_line_eV": 2.42, "relaxation_energy_eV": 1.14, "mean_phonon_energy_meV": 50, "huang_rhys_factor": 22.7, "classical_barrier_to_nonradiative_capture_eV": 0.36, "emission_peak_if_radiative_eV": 1.28, "emission_width_at_300_K_eV": 0.65}}, "structure": {"origin_choice": 2, "cell": {"a": 13.197, "c": 4.707}, "sites": [["Li", "2a", 0.75, 0.25, 0.75], ["Li", "2b", 0.75, 0.25, 0.25], ["Li", "4d", 0.25, 0.25, 0.1543], ["Li", "8f", -0.0113, 0.0113, 0.25], ["Li", "8f", 0.1204, 0.8796, 0.25], ["Li", "16h", 0.11, 0.1413, 0.6849], ["Tl", "8g", 0.25, 0.5231, 0.7113], ["O", "8g", 0.25, 0.1338, 0.9117], ["O", "8g", 0.25, 0.6359, 0.0238], ["O", "16h", 0.0101, 0.1143, 0.9699]], "relaxed_in": "r²SCAN", "starting_structure": "a measured one from the Crystallography Open Database"}, "ground_state": {"method": "r²SCAN", "program": "our DFT code", "energy_above_hull_meV_per_atom": 0, "magnetic_order": "none"}, "notes_on_the_results": {"notes": ["Aligned by the mean electrostatic potential, HSE06's valence-band top lies 0.77 eV below r²SCAN's, and its conduction-band bottom 0.30 eV above r²SCAN's, whose gap is 2.24 eV with the supercell's settings. These values leave out spin–orbit coupling, which hardly changes the ground state's gap. Unless it is said below, a deep level stays put while those edges move, so its depth changes by that edge's shift.", "At the level (+1/0) the hole is localised on a single O (one with 1 Dy and 4 Li neighbours). Its energy is taken from the orbital that it empties, in the distorted cell with that orbital filled, since r²SCAN would spread it out, and moves with the valence-band top from r²SCAN to HSE06.", "At a charge of 0, it has 4 O at 2.12 to 2.20 Å, where Tl had 4 O at 2.09 to 2.28 Å. At a charge of +1 the defect has the localised hole. 68% of its orbital is on one O, with 16% on another O nearby. The first O's 4 bonds to Li, of 1.84 to 2.01 Å, lengthen by between 0.04 and 0.13 Å, and its bond to Dy, of 2.12 Å, lengthens by 0.11 Å. Farther out, one O at 3.31 Å moves most, by 0.80 Å inwards.", "At a charge of +2 it or the atoms near it can rearrange, but the best such structure that was found misses being stable by 0.79 eV where it comes nearest: it has 4 O at 2.11 to 2.44 Å, where Tl had 4 O at 2.09 to 2.28 Å, and 2 O atoms have moved 0.7 to 0.8 Å off their sites, and two O have formed a bond of 1.56 Å.", "At a charge of +1 the defect can capture an electron from the conduction-band bottom, which frees 2.42 eV. The atoms then move, by 5.1 amu^½ Å in mass-weighted distance, and give 1.14 eV to phonons, so the emission peaks at 1.28 eV. Of that relaxation, 0.28 eV is the correction for the cell's size, mostly for the ions' polarisation beyond it. The motion and its forces are only those within the cell. By the forces that set off that motion, the phonons' mean energy is 50 meV, and so the Huang–Rhys factor is 23. That makes the band 0.56 eV wide at half its height in the cold, and 0.65 eV at 300 K. The two states' parabolas cross 0.36 eV up, which is the classical barrier to capture without light. Any error in HSE06's gap passes into these energies. Stiff modes rule the phonons' mean energy, so the Huang–Rhys factor is a lower bound. This isn't the light of a transition within Dy's own d or f shells, which wasn't calculated. In our tests in GaN, this method's emission peaks were 0.15 to 0.9 eV too low.", "By this method a hole also traps itself in the perfect crystal, by 0.46 eV, so no more than the rest of its depth binds it to the defect.", "O₂ is taken as no richer than at 1000 K and 1 bar, and all else is at 0 K. With the Fermi level less than 0.36 eV above the valence-band top its energy is below zero, so it would form until it had pushed the Fermi level back."]}, "run_times": {"this_property": ["Our DFT code, HSE06 single point with band energies (80 atoms, 12 k-points, bands at 2 k-points): 6.7 min on 32 vCPUs (Intel Xeon).", "Our DFT code, r²SCAN single point with band energies (80 atoms, 32 k-points, bands at 4 k-points): 31 s on 16 vCPUs (Intel Xeon).", "Our DFT code, r²SCAN DFPT Γ-point phonons, permittivity and Born charges with their ground state (80 atoms, 16 k-points, further k-points of its own for the field's response): 6.9 min on 16 vCPUs (Intel Xeon).", "pydefect, finite-size charge corrections, 20 runs: 3 to 14 s each on 4 vCPUs, summing to 2.0 min.", "Its runs, timed or not, include those on the perfect crystal, and any on an element, but not those behind its hull of competing phases."]}}